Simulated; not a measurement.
{"formula": "Sr2MgMoO6", "space_group": "I4/m", "property": "point defect", "of": {"defect": "La on Sr's site"}, "method": {"name": "HSE06 supercell at one k-point, with the atoms held where r²SCAN left them after a search in PBEsol, and corrected for its size", "program": "VASP 6.6.1, with our DFT code for the band gap and the permittivities, and pydefect 0.10.1 for the correction"}, "notes": ["Charges from +1 to −1 were calculated, in a supercell of 60 atoms whose images lie 9.6 Å apart. There, at one mean-value k-point, away from Γ, VASP relaxed ten defect structures with PBEsol, and then, with r²SCAN, the best at each charge that the defect held. A relaxation stops, often at its first step in the second functional, once it is predicted to gain under 4 meV more in the first or 8 meV in the second, and that gain is counted. One that runs out of steps may have up to 50 meV left. The size correction (after Kumagai and Oba) uses a static permittivity of 21 to 25 by axis.", "Only the nearest neighbours are listed, so longer bonds may be left out.", "In such a compound of Mo, HSE06's gap may be too wide as well as too narrow, and the levels' depths err with it.", "The remaining notes are on the crystal's structure and ground state.", "A measured crystal that otherwise matches it is reported with a distortion to a lower symmetry, which the calculated one lacks.", "The gap in r²SCAN is typically 20 to 30% too narrow, by our tests."], "caution": "Some of these results are doubtful; see the notes after them.", "structure": {"cell": {"a": 5.559, "c": 7.959}, "sites": [["Sr", "4d", 0, 0.5, 0.25], ["Mg", "2a", 0, 0, 0], ["Mo", "2b", 0, 0, 0.5], ["O", "4e", 0, 0, 0.259], ["O", "8h", 0.2239, 0.2946, 0]], "relaxed_in": "r²SCAN", "starting_structure": "a measured one from the Crystallography Open Database"}, "values": {"host_band_gap_eV": 3.54, "stable_charges": [1, 0], "further_charges_may_be_stable": true, "transition_levels": [{"charges": "+1/0", "above_valence_band_eV": null, "below_conduction_band_eV": null}]}, "ground_state": {"method": "r²SCAN", "program": "our DFT code", "energy_above_hull_meV_per_atom": 0, "magnetic_order": "none"}, "notes_on_the_results": {"notes": ["VASP then ran HSE06 on two of the defect's structures and on the perfect cell, with the atoms held. Those are the states that were stable in r²SCAN or might become so, with any other spin that lay lowest in PBEsol but that neither of the two could hold, and the hybrid hasn't tested any other charge. The valence-band top is the perfect cell's highest level, moved by r²SCAN's step from its k-point to the true top, and the gap of 3.5 eV is HSE06's by our DFT code.", "As the Fermi level rises through the gap, the defect's charge goes from +1 to 0. (+1/0) isn't settled: at a charge of 0, the study in r²SCAN, with self-interaction taken out, traps its electron, and the hybrid binds it less than that study does, and by under 0.6 eV if at all, on a structure from that study. It isn't known whether the defect can turn negative.", "Counting from the valence-band top, the study from r²SCAN's energies, in the same gap, has (+1/0) at 3.02 eV. That study's energy at a charge of 0 isn't plain r²SCAN's, whose self-interaction tends to spread a carrier. The trapped electron's energy is taken from its orbital, as calculated in the same structure without that carrier.", "At a charge of +1, it has 12 O at 2.52 to 3.02 Å, where Sr had 12 O at 2.61 to 3.00 Å.", "With self-interaction taken out, the study in r²SCAN traps an electron 0.52 eV from the conduction-band bottom, at a charge of 0. Methods can differ by half an eV or more on such a carrier, even on one structure.", "Where La has a partly filled d or f shell, its levels are less sure, since its structures and spins come from semilocal functionals, and a hybrid too can misplace such a shell. At a charge of −1 the extra electrons spread widely from each of the search's usual starting structures that settled in PBEsol, whose conduction band lies too low. So four distorted starting structures were relaxed again at a k-point where that band lies 0.07 eV higher. None gave a settled structure with those electrons localised in the gap. A DX centre isn't ruled out.", "These further numbers aren't settled. A state at a charge of 0 isn't counted, since a carrier is bound less than in r²SCAN with its self-interaction taken out. If it is counted, then by HSE06's own states, at +1 and 0, (+1/0) lies 0.29 eV below the conduction-band bottom.", "No starting structure put a second electron into the first one's distortion, so a state with two may lie lower than any here, which would deepen its level or add one.", "The remaining notes are on the crystal's structure and ground state.", "The crystal's relaxation began in space group P-1 with 10 atoms in the primitive cell, and ended within 0.03 Å of the higher symmetry of space group I4/m."], "on_the_method": {"known_error": "Twenty donors' levels were 0.13 eV from measured ones on average, but the eight deeper than 0.1 eV were 0.3 off and the worst 1.2."}}, "run_times": {"this_property": ["Our DFT code, r²SCAN single point (10 atoms, 4×4×4 k-mesh): 7 s on 4 vCPUs (AMD EPYC).", "Our DFT code, r²SCAN single point (10 atoms, 7×7×7 k-mesh): 10 s on 16 vCPUs (AMD EPYC).", "Our DFT code, HSE06 single point with band energies (10 atoms, 4×4×4 k-mesh, bands at 1 k-point): 35 s on 16 vCPUs (AMD EPYC).", "Our DFT code, r²SCAN single point with band energies (10 atoms, 210 k-points, bands at 4 k-points): 16 s on 4 vCPUs (AMD EPYC).", "Our DFT code, r²SCAN DFPT Γ-point phonons, permittivity and Born charges with their ground state (10 atoms, 5×5×5 k-mesh, further k-points of its own for the field's response): 34 s on 16 vCPUs (AMD EPYC).", "pydefect, finite-size charge corrections, 14 runs: 2 to 3 s each on 4 vCPUs (AMD EPYC), summing to 33 s.", "Its runs, timed or not, include those on the perfect crystal, and the semilocal search for the defect's structures."]}}